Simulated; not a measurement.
{"formula": "RbCo2Se3", "space_group": "Cmcm", "property": "magnetic ground state among collinear orders", "method": {"name": "r²SCAN", "program": "dft", "known_error": "On metals of V to Ni other than oxides and halides in our tests, it told rightly whether a magnet has a net moment or is an antiferromagnet in 82 of 96, made strong magnets' net moments 14% too large on average, and gave moments to 13 of 22 that have no magnetic order. Its competing phases and elements may have used any of our builds. Put on one zero, their energies agreed within 0.13 meV per atom in nine of ten, but about one magnetic run in fifty ended in another state."}, "notes": ["The moments are spins alone, and a site's is that within a sphere whose radius is about 0.4 of its atom's shortest bond.", "A label such as Se2 counts that element's sites, in the structure's order.", "Plain r²SCAN's moments in the antiferromagnetic metals that we tested were about right where the measured ones are large, but 1 to 2 μB too high where those are about 2 μB or less. Plain r²SCAN also gives moments, small or large, to many metals that have no magnetic order."], "caution": "Some of these results are doubtful; see the notes after them.", "structure": {"cell": {"a": 9.618, "b": 11.988, "c": 5.44}, "sites": [["Rb", "4c", 0, 0.1687, 0.25], ["Co", "8e", 0.3555, 0, 0], ["Se", "4c", 0, 0.6147, 0.25], ["Se", "8g", 0.2258, 0.8835, 0.25]], "relaxed_in": "r²SCAN", "starting_structure": "a calculated one from the Open Quantum Materials Database"}, "values": {"magnetic_order": "antiferromagnetic", "kind_of_order_is_decided_in_this_method": true, "net_moment_μB_per_formula_unit": 0.0, "site_moments_μB": {"Co": [2.17, -2.17], "Se2": [0.24, -0.24]}, "list_of_orders": [{"order": "the ground state's order (spins opposed in all of the Co–Co pairs at 2.68 Å, none at 2.74 Å and all at 6.24 Å)", "energy_meV_per_magnetic_atom": -92}, {"order": "spins opposed in all of the Co–Co pairs at 2.68 Å, none at 2.74 Å and none at 6.24 Å", "energy_meV_per_magnetic_atom": -81}, {"order": "spins opposed in all of the Co–Co pairs at 2.68 Å, none at 2.74 Å and half at 6.24 Å", "energy_meV_per_magnetic_atom": -81}, {"order": "spins opposed in half of the Co–Co pairs at 2.68 Å, half at 2.74 Å and half at 6.24 Å", "energy_meV_per_magnetic_atom": -54}, {"order": "parallel spins", "energy_meV_per_magnetic_atom": 0}]}, "ground_state": {"method": "r²SCAN", "program": "dft", "energy_above_hull_meV_per_atom": 32}, "notes_on_the_results": {"notes": ["By their coarse meshes of k-points, the list's energies can be several meV off.", "Spins are parallel out to 2.72 Å, and opposed in all of the Co–Co pairs at 2.78 Å and in all at 3.89 Å. The spins form alternating (110) layers, 2.2 to 5.3 Å apart.", "This is the lowest state found from 20 collinear starts. The list's distances and energies, per Co, are from rougher runs with fewer k-points, on the structure relaxed from parallel spins. With the two compared states relaxed and with the full k-points, this state lies 110 meV per Co below parallel spins. The list leaves out further states, from −54 up.", "The ground state's bands, in r²SCAN, touch or overlap only slightly, and that functional can close a real gap."]}}